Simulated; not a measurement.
{"formula": "In2Se3", "space_group": "P-3m1", "property": "Seebeck coefficient against doping and temperature", "of": {"carriers": "electrons"}, "method": {"name": "Boltzmann equation at a constant relaxation time, on HSE06's bands with spin–orbit coupling, as our own script fitted them to its levels and r²SCAN's", "program": "The DFT code and BoltzTraP2 26.3.1", "known_error": "In our tests on 16 doped crystals with gaps under 1 eV in r²SCAN, it missed 66 measured coefficients by 20 μV/K in the median, and nine in ten by under 70. Our checks add no k-points between the lines that a note describes, so a value can occasionally be off by several times what they show, above all where many bands cross near an edge, as in a supercell."}, "notes": ["The undoped values hang on the gap, and the coefficient above all on the assumption that electrons and holes have the same relaxation time. At 300 K they hold only for a perfect crystal, since a real one's defects can outnumber so few carriers.", "Each mass is that of one parabolic band with as many electrons and the same conductivity or Seebeck coefficient. Those are of the electrons alone, and count the undoped crystal's own among them.", "The values without an axis are for grains of all orientations side by side.", "While one sign of carrier conducts, the coefficient depends on how the relaxation time changes with energy, and not on its length. The second set of values has scattering in proportion to the density of states, which in doped crystals missed measurements by more, nearly always falling short, and sometimes had the wrong sign.", "The highest power factor is sought among the dopings of 10¹⁷ to 10²¹ per cm³ that give the coefficient the carriers' own sign, and leave the Fermi level within 0.5 eV of the gap.", "Doping only moves the Fermi level in the static crystal's bands, which is crude at 10²¹ per cm³. Phonon drag and polarons are left out, and whether the crystal can be so doped or so heated isn't calculated.", "The remaining notes are on the crystal's structure and ground state.", "A real form can lie above another if it is made at high pressure or temperature. DFT can also misrank two forms, as r²SCAN puts rutile above anatase, and hcp Co above bcc."], "caution": "Some of these results are doubtful; see the notes after them.", "structure": {"cell": {"a": 3.955, "c": 9.548}, "sites": [["In", "2d", "1/3", "2/3", 0.1947], ["Se", "1a", 0, 0, 0], ["Se", "2d", "1/3", "2/3", 0.6661]], "relaxed_in": "r²SCAN+rVV10", "starting_structure": "a calculated one from the Materials Project"}, "values": {"net_doping_per_cm3": [1e+18, 1e+19, 1e+20, 1e+21], "seebeck_coefficient_microvolt_per_K": {"300 K": [-419, -227, -77, null], "600 K": [-434, -313, -137, null], "900 K": [-198, -290, -181, null]}, "seebeck_coefficient_with_scattering_by_density_of_states_microvolt_per_K": {"300 K": [-373, -185, -49, null], "600 K": [-444, -266, -95, null], "900 K": [-342, -293, -132, null]}, "seebeck_coefficient_by_axis_microvolt_per_K": {"a": {"300 K": [-420, -228, -77, null], "600 K": [-468, -315, -139, null], "900 K": [-289, -320, -185, null]}, "c": {"300 K": [-418, -226, -74, null], "600 K": [-341, -307, -131, null], "900 K": [-3, -206, -169, null]}}, "conductivity_over_relaxation_time_1e18_per_ohm_m_s": {"300 K": [0.11, 1.1, 11, null], "600 K": [0.13, 1.1, 10, null], "900 K": [0.8, 1.4, 10, null]}, "conductivity_over_relaxation_time_by_axis_1e18_per_ohm_m_s": {"a": {"300 K": [0.13, 1.3, 12, null], "600 K": [0.15, 1.2, 12, null], "900 K": [0.82, 1.5, 11, null]}, "c": {"300 K": [0.088, 0.88, 8.1, null], "600 K": [0.11, 0.82, 7.7, null], "900 K": [0.76, 1.1, 7.2, null]}}, "undoped_seebeck_coefficient_microvolt_per_K": {"300 K": -464, "600 K": -244, "900 K": -175}, "undoped_seebeck_coefficient_with_scattering_by_density_of_states_microvolt_per_K": {"300 K": -992, "600 K": -508, "900 K": -347}, "undoped_seebeck_coefficient_by_axis_microvolt_per_K": {"a": {"300 K": -766, "600 K": -402, "900 K": -276}, "c": {"300 K": 64, "600 K": 50, "900 K": 33}}, "undoped_conductivity_over_relaxation_time_1e18_per_ohm_m_s": {"300 K": 7.7e-05, "600 K": 0.065, "900 K": 0.76}, "undoped_conductivity_over_relaxation_time_by_axis_1e18_per_ohm_m_s": {"a": {"300 K": 7.3e-05, "600 K": 0.064, "900 K": 0.77}, "c": {"300 K": 8.4e-05, "600 K": 0.068, "900 K": 0.75}}, "undoped_carriers_of_each_sign_per_cm3": {"300 K": 500000000000000.0, "600 K": 4.5e+17, "900 K": 5.7e+18}, "fermi_level_above_the_conduction_band_bottom_eV": {"300 K": [-0.06, 0.01, 0.13, null], "600 K": [-0.17, -0.05, 0.11, null], "900 K": [-0.17, -0.12, 0.08, null]}, "conductivity_mass_in_electron_masses": {"300 K": [0.25, 0.25, 0.26, null], "600 K": [0.26, 0.26, 0.27, null], "900 K": [0.27, 0.27, 0.28, null]}, "seebeck_mass_in_electron_masses": {"300 K": [0.56, 0.56, 0.57, null], "600 K": [0.57, 0.57, 0.58, null], "900 K": [0.58, 0.58, 0.59, null]}, "highest_power_factor_over_relaxation_time_1e10_W_per_m_K2_s": {"300 K": 7.1, "600 K": 20, "900 K": 35}, "doping_at_that_power_factor_per_cm3": {"300 K": 4e+19, "600 K": 1e+20, "900 K": 2e+20}, "seebeck_coefficient_at_that_power_factor_microvolt_per_K": {"300 K": -134, "600 K": -134, "900 K": -137}, "gap_of_these_bands_eV": 0.6}, "ground_state": {"method": "r²SCAN+rVV10", "program": "dft", "energy_above_hull_meV_per_atom": 20, "magnetic_order": "none"}, "notes_on_the_results": {"notes": ["The bands are r²SCAN's, corrected by a fit to HSE06's own levels at 46 k-points. Near the edges the fit misses a point that is left out of it by about 6 meV, on average.", "The bands have a gap of 0.60 eV, against a gap of 0.30 eV in r²SCAN with spin–orbit coupling.", "Within 0.3 eV of their bottom, the conduction bands have minima at M (3 valleys). Valleys with a barrier of under 15 meV between them count as one. Where two bands cross, the interpolation can make the crossing look like a valley.", "The sums count the calculated bands' states within 1.2 eV of the band edges, with BoltzTraP2's limit on the Fermi function's argument (fd._FD_XMAX) set to 60. For the second set, our script finds the mean squared velocity at each energy in bins of 0.005 meV, on up to eight randomly shifted k-meshes.", "BoltzTraP2 interpolated the bands from 1,365 k-points that symmetry leaves distinct, and misses further points near the edges by about 1 meV. The crystal's lattice planes lie up to 9.5 Å apart, so each k-point near a band edge was put on a line of 16 across the zone, at right angles to those planes. As a check, the sums were repeated with lines of half as many, and with a Fourier series that is smoother from one line to the next, each time with other random shifts. That changes the given tables of Seebeck coefficients and conductivities by 1% or less, with a coefficient's size taken as at least 86 μV/K and at most 500.", "The undoped crystal's own electrons and holes change the coefficient by 10 μV/K or more up to 10¹⁸ per cm³ at 600 K and up to 10¹⁹ at 900 K, and the second set's often at heavier doping and lower temperature too. Those values hang on the gap, and on giving electrons and holes the same relaxation time.", "A null Seebeck coefficient at one doping is where the Fermi level would lie over 0.5 eV beyond the gap, which wasn't calculated.", "The remaining notes are on the crystal's structure and ground state.", "The crystal lies 20 meV per atom above another structure of this formula, one built by analogy with a form of In₂S₃, in space group I4_1/amd.", "In r²SCAN+rVV10, a gap as narrow as this crystal's is often half the real one, or less."]}, "run_times": {"this_property": ["r²SCAN single point, 2 runs (5 atoms): 3 s (72 k-points) and 7 s (400 k-points) on 4 vCPUs (Intel Xeon).", "r²SCAN single point with band energies, 3 runs (5 atoms, 243 k-points): from 5 s (bands at 31 k-points) to 12 s (bands at 140 k-points) on 4 vCPUs (Intel Xeon), summing to 24 s.", "r²SCAN+SOC single point with band energies, 10 runs (5 atoms, 144 k-points): from 18 s (bands at 99 k-points) to 73 s (bands at 181 k-points) on 16 vCPUs, summing to 8.3 min.", "r²SCAN+SOC single point with band energies, 2 runs (5 atoms, 144 k-points): 28 s (bands at 9 k-points) and 34 s (bands at 10 k-points) on 4 vCPUs.", "Gaussian-process model of a hybrid's correction to the bands, 3 runs: 1 to 2 s each on 4 vCPUs (AMD EPYC), summing to 5 s.", "HSE06+SOC single point with band energies, 2 runs (5 atoms, 50 k-points, light settings): 4.0 min (bands at 20 k-points) and 6.5 min (bands at 16 k-points) on 16 vCPUs (AMD EPYC).", "BoltzTraP2, band interpolation and Boltzmann transport, 3 runs (5 atoms, 8 bands): from 21 s (1,365 irreducible k-points) to 25 s (1,225 irreducible k-points) on 4 vCPUs (AMD EPYC), summing to 70 s.", "BoltzTraP2, band interpolation and search for valleys (5 atoms, 8 bands, 468 irreducible k-points): 8 s on 4 vCPUs (AMD EPYC).", "Together these used 5.2 vCPU-hours."]}}